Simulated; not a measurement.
{"material": "Ca₅Au₂ on Si(110)", "family": "metallic compounds on silicon and germanium", "design": {"semiconductor": "Si", "face": "(110)", "contact": "Ca5Au2"}, "name": "Ca₅Au₂ on Si(110)", "semiconductor": "Si", "semiconductor_face": "(110)", "contact": "Ca5Au2", "contact_structure": "relaxed from COD 1510371", "contact_space_group": "C2/c", "spin": "none, so any magnetic order is left out", "terminating_element": null, "segregated_element": null, "method": "Periodic cells of alternating semiconductor and contact, each with two interfaces and its own orientation of the contact, which takes the strain. The learned potential PET-MAD chose each cell's endings and arrangement. Our DFT code then relaxed all but the semiconductor's middle in r²SCAN (PAW, 480 eV). A barrier joins r²SCAN's Fermi level to the bulk's HSE06 band edges through the electrostatic potential in that middle, with spin–orbit coupling in the valence edge. It and the interface energy are means of the cell's two interfaces. The interface energy is against the bulk semiconductor and the strained contact, whose strain energy is the learned potential's, at the chemical potentials given, which are in the middle of any range that is left free, and against the pure element for any added atoms. That with no reservoir has each cell at the potentials that favour it least, of those that the two crystals allow. A relaxation has settled once its forces are under 0.12 eV/Å and the next step promises under 0.03 eV, or once they are under 0.35 eV/Å and two steps have gained under 0.03 eV.", "check_against_measurements": {"summary": "This method failed its comparison with measurements on such contacts. Against published barriers of 12 compound contacts on Si and Ge, half of them sputtered nitrides and most with one reading, it was 0.30 eV off (root mean square). The difference between two contacts was 0.36 eV off, which is worse than the 0.26 eV of predicting none, and had the right sign in only 7 of 18 pairs that differ by 0.2 eV or more. Three of the nitrides, including the worst miss, had an amorphous layer at the interface, which the calculation lacks, but it fails without them too. SiGe and interface energies are unchecked. So these values are this method's, and aren't known to be a real contact's.", "properties": {}}, "notes": ["with one cell, the barrier is that of the arrangement found, and another search could give a different one", "every interface is clean and at 0 K; the search lets the outer 3 to 4 Å of each crystal mix, which for a reactive metal can take up most or all of the contact, as that may be only 11 Å thick", "the search is short and can miss the lowest arrangement, and the barriers have no image lowering or band bending", "the k-mesh is shifted to leave out the zone's centre, so states at a band's very edge aren't sampled; a negative barrier means that the Fermi level lies in the band, and its size is rough", "VASP supplied the band edges' small steps from the k-mesh to the true extrema, and the spin–orbit shift"], "electron_barrier_eV": 0.49, "hole_barrier_eV": 0.63, "hse06_band_gap_eV": 1.12, "interface_energy_J_per_m2": 0.25, "interface_energy_with_no_reservoir_J_per_m2": 0.4, "values_are": "means over the cells", "cells_without_a_result": 0, "barrier_standard_error_eV": 0.14, "barrier_standard_error_is": "from the 0.14 eV by which such a contact's cells usually scatter", "chemical_potentials_against_the_elements_eV": {"Si": 0.0, "Ca": -0.4, "Au": -1.0}, "cells": [{"contact_face": "(201)", "contact_strains_percent": [5.8, -5.6], "area_angstrom2": 83.7, "formula": "Au8Ca24Si103", "electron_barrier_eV": 0.49, "hole_barrier_eV": 0.63, "interface_energy_J_per_m2": 0.25, "k_mesh": [4, 2, 1], "largest_force_eV_per_angstrom": 0.047, "relaxation_settled": true, "thickest_mixed_layer_angstrom": 0.8, "contact_atoms": 32, "contact_atoms_over_3.6_angstrom_from_the_semiconductors": 15, "structure_from_the_learned_potential": {"lattice_angstrom": [[3.846, 5.44, 0.0], [-11.539, 5.44, 0.0], [-2.135, 3.884, 36.161]], "species": ["Ca", "Au", "Ca", "Ca", "Ca", "Au", "Ca", "Ca", "Si", "Si", "Si", "Si", "Si", "Si", "Si", "Ca", "Si", "Si", "Si", "Si", "Si", "Si", "Si", "Si", "Si", "Si", "Si", "Si", "Si", "Si", "Si", "Si", "Si", "Si", "Si", "Si", "Si", "Si", "Si", "Si", "Si", "Si", "Si", "Si", "Si", "Si", "Si", "Si", "Si", "Si", "Si", "Si", "Si", "Si", "Si", "Si", "Si", "Si", "Si", "Si", "Si", "Si", "Si", "Si", "Si", "Si", "Si", "Si", "Si", "Si", "Si", "Si", "Si", "Si", "Si", "Si", "Si", "Si", "Si", "Si", "Si", "Si", "Si", "Si", "Si", "Si", "Si", "Si", "Si", "Si", "Si", "Si", "Si", "Si", "Si", "Si", "Si", "Si", "Si", "Si", "Si", "Si", "Si", "Si", "Si", "Si", "Si", "Si", "Si", "Si", "Si", "Si", "Ca", "Ca", "Ca", "Ca", "Ca", "Au", "Ca", "Au", "Ca", "Ca", "Au", "Ca", "Ca", "Ca", "Au", "Ca", "Ca", "Au", "Ca", "Ca", "Ca", "Au", "Ca"], "cartesian_positions_angstrom": [[-3.455, 8.613, -14.57], [-0.62, 3.045, -14.176], [-3.669, 3.065, -14.16], [-7.189, 7.574, -13.812], [-9.97, 5.753, -13.484], [-4.758, 5.835, -13.429], [1.894, 5.387, -13.138], [-1.767, 5.701, -12.623], [-7.055, 4.993, -12.047], [-5.74, 2.98, -11.772], [-9.434, 8.058, -11.629], [-7.512, 9.426, -11.58], [-1.954, 2.661, -11.622], [0.079, 3.83, -11.496], [-3.843, 4.198, -11.421], [-4.796, 8.104, -11.253], [-7.661, 10.838, -9.713], [-0.023, 5.433, -9.713], [-1.919, 1.326, -9.673], [-7.7, 5.431, -9.736], [-9.599, 6.803, -9.656], [-1.928, 6.937, -9.712], [-3.798, 5.482, -9.483], [-5.821, 6.562, -9.156], [-7.695, 4.061, -7.777], [-7.709, 9.549, -7.717], [-0.016, 4.095, -7.742], [-1.89, 2.671, -7.717], [1.919, 2.734, -7.733], [-5.734, 2.752, -7.714], [-3.776, 4.056, -7.638], [-5.793, 8.198, -7.577], [-5.771, 6.783, -5.726], [-1.911, 6.809, -5.785], [-9.617, 6.814, -5.792], [-1.917, 1.35, -5.769], [-7.699, 5.43, -5.813], [-3.831, 5.448, -5.752], [-11.537, 5.442, -5.773], [0.0, 5.432, -5.787], [-7.693, 4.08, -3.846], [-3.846, 4.08, -3.846], [-7.693, 9.519, -3.846], [0.0, 4.08, -3.846], [-5.77, 8.159, -3.846], [-5.77, 2.72, -3.846], [-9.616, 8.159, -3.846], [-1.923, 2.72, -3.846], [-5.77, 6.8, -1.923], [-1.923, 6.8, -1.923], [-9.616, 6.8, -1.923], [-1.923, 1.36, -1.923], [-7.693, 5.44, -1.923], [-3.846, 5.44, -1.923], [-11.539, 5.44, -1.923], [0.0, 5.44, -1.923], [-7.693, 4.08, 0.0], [-3.846, 4.08, 0.0], [-7.693, 9.519, 0.0], [0.0, 4.08, 0.0], [-5.77, 8.159, 0.0], [-5.77, 2.72, 0.0], [-9.616, 8.159, 0.0], [-1.923, 2.72, 0.0], [-5.77, 6.8, 1.923], [-1.923, 6.8, 1.923], [-9.616, 6.8, 1.923], [-1.923, 1.36, 1.923], [-7.693, 5.44, 1.923], [-3.846, 5.44, 1.923], [-11.539, 5.44, 1.923], [0.0, 5.44, 1.923], [-7.693, 4.08, 3.846], [-3.846, 4.08, 3.846], [-7.693, 9.519, 3.846], [0.0, 4.08, 3.846], [-5.77, 8.159, 3.846], [-5.77, 2.72, 3.846], [-9.616, 8.159, 3.846], [-1.923, 2.72, 3.846], [-5.772, 6.81, 5.772], [-1.92, 6.793, 5.769], [-9.628, 6.796, 5.779], [-1.925, 1.351, 5.767], [-7.691, 5.448, 5.757], [-3.85, 5.444, 5.76], [-11.549, 5.43, 5.779], [-0.004, 5.43, 5.787], [-3.842, 4.077, 7.673], [-7.68, 4.082, 7.666], [-5.776, 8.19, 7.685], [-7.731, 9.507, 7.708], [-5.759, 2.713, 7.692], [-1.925, 2.717, 7.688], [1.894, 2.693, 7.727], [-0.004, 4.079, 7.734], [-3.856, 5.477, 9.557], [-7.683, 5.462, 9.557], [-5.762, 6.832, 9.598], [-1.95, 1.374, 9.621], [-1.914, 6.808, 9.639], [-9.644, 6.738, 9.635], [-7.723, 10.8, 9.681], [-0.001, 5.38, 9.721], [-3.998, 4.126, 11.442], [-7.714, 4.219, 11.513], [-5.872, 2.794, 11.545], [-7.621, 9.275, 11.555], [-2.073, 2.793, 11.562], [-5.63, 8.095, 11.585], [0.018, 3.837, 11.64], [-9.607, 7.823, 11.712], [2.027, 5.623, 12.324], [-2.006, 5.626, 12.673], [-5.807, 5.72, 13.31], [-9.512, 5.031, 13.689], [-3.981, 2.675, 14.133], [0.218, 5.003, 14.52], [-8.604, 8.627, 14.421], [-3.204, 8.072, 14.423], [-0.609, 2.236, 15.157], [-2.229, 5.761, 16.249], [-7.272, 10.44, 16.43], [-5.436, 7.996, 16.657], [-5.982, 4.204, 16.795], [1.391, 5.241, 17.178], [-3.237, 2.951, 17.224], [-9.026, 6.7, 17.609], [-0.898, 2.636, 19.042], [-6.485, 6.482, 19.103], [-7.38, 9.58, 19.572], [-3.733, 5.291, 19.524], [-0.548, 6.933, 19.799], [1.189, 4.353, 20.082], [-7.427, 3.74, 20.019]]}, "structure_relaxed_in_r2scan": {"lattice_angstrom": [[3.846, 5.44, 0.0], [-11.539, 5.44, 0.0], [-2.086, 3.89, 36.145]], "species": ["Ca", "Au", "Ca", "Ca", "Ca", "Au", "Ca", "Ca", "Si", "Si", "Si", "Si", "Si", "Si", "Si", "Ca", "Si", "Si", "Si", "Si", "Si", "Si", "Si", "Si", "Si", "Si", "Si", "Si", "Si", "Si", "Si", "Si", "Si", "Si", "Si", "Si", "Si", "Si", "Si", "Si", "Si", "Si", "Si", "Si", "Si", "Si", "Si", "Si", "Si", "Si", "Si", "Si", "Si", "Si", "Si", "Si", "Si", "Si", "Si", "Si", "Si", "Si", "Si", "Si", "Si", "Si", "Si", "Si", "Si", "Si", "Si", "Si", "Si", "Si", "Si", "Si", "Si", "Si", "Si", "Si", "Si", "Si", "Si", "Si", "Si", "Si", "Si", "Si", "Si", "Si", "Si", "Si", "Si", "Si", "Si", "Si", "Si", "Si", "Si", "Si", "Si", "Si", "Si", "Si", "Si", "Si", "Si", "Si", "Si", "Si", "Si", "Si", "Ca", "Ca", "Ca", "Ca", "Ca", "Au", "Ca", "Au", "Ca", "Ca", "Au", "Ca", "Ca", "Ca", "Au", "Ca", "Ca", "Au", "Ca", "Ca", "Ca", "Au", "Ca"], "cartesian_positions_angstrom": [[-3.426, 8.577, -14.557], [-0.656, 3.037, -14.157], [-3.684, 3.069, -14.137], [-7.172, 7.54, -13.794], [-9.925, 5.675, -13.462], [-4.689, 5.874, -13.423], [1.921, 5.412, -13.104], [-1.747, 5.706, -12.572], [-7.075, 4.977, -12.058], [-5.738, 2.98, -11.752], [-9.434, 8.025, -11.65], [-7.521, 9.392, -11.549], [-1.965, 2.671, -11.608], [0.092, 3.813, -11.536], [-3.842, 4.202, -11.434], [-4.797, 8.071, -11.236], [-7.663, 10.844, -9.694], [-0.018, 5.422, -9.72], [-1.923, 1.328, -9.663], [-7.724, 5.411, -9.74], [-9.61, 6.806, -9.645], [-1.924, 6.936, -9.708], [-3.8, 5.479, -9.497], [-5.839, 6.528, -9.131], [-7.694, 4.059, -7.77], [-7.708, 9.549, -7.711], [-0.024, 4.094, -7.742], [-1.894, 2.665, -7.712], [1.918, 2.735, -7.73], [-5.736, 2.749, -7.715], [-3.78, 4.062, -7.643], [-5.79, 8.2, -7.578], [-5.777, 6.784, -5.73], [-1.91, 6.81, -5.786], [-9.622, 6.817, -5.791], [-1.916, 1.349, -5.764], [-7.705, 5.43, -5.816], [-3.834, 5.45, -5.756], [-11.538, 5.441, -5.771], [0.0, 5.432, -5.789], [-7.693, 4.08, -3.846], [-3.846, 4.08, -3.846], [-7.693, 9.519, -3.846], [0.0, 4.08, -3.846], [-5.77, 8.159, -3.846], [-5.77, 2.72, -3.846], [-9.616, 8.159, -3.846], [-1.923, 2.72, -3.846], [-5.77, 6.8, -1.923], [-1.923, 6.8, -1.923], [-9.616, 6.8, -1.923], [-1.923, 1.36, -1.923], [-7.693, 5.44, -1.923], [-3.846, 5.44, -1.923], [-11.539, 5.44, -1.923], [0.0, 5.44, -1.923], [-7.693, 4.08, 0.0], [-3.846, 4.08, 0.0], [-7.693, 9.519, 0.0], [0.0, 4.08, 0.0], [-5.77, 8.159, 0.0], [-5.77, 2.72, 0.0], [-9.616, 8.159, 0.0], [-1.923, 2.72, 0.0], [-5.77, 6.8, 1.923], [-1.923, 6.8, 1.923], [-9.616, 6.8, 1.923], [-1.923, 1.36, 1.923], [-7.693, 5.44, 1.923], [-3.846, 5.44, 1.923], [-11.539, 5.44, 1.923], [0.0, 5.44, 1.923], [-7.693, 4.08, 3.846], [-3.846, 4.08, 3.846], [-7.693, 9.519, 3.846], [0.0, 4.08, 3.846], [-5.77, 8.159, 3.846], [-5.77, 2.72, 3.846], [-9.616, 8.159, 3.846], [-1.923, 2.72, 3.846], [-5.776, 6.811, 5.775], [-1.923, 6.794, 5.771], [-9.63, 6.794, 5.78], [-1.926, 1.352, 5.765], [-7.694, 5.441, 5.761], [-3.854, 5.442, 5.76], [-11.553, 5.426, 5.779], [-0.005, 5.432, 5.779], [-3.847, 4.072, 7.668], [-7.687, 4.078, 7.672], [-5.785, 8.186, 7.692], [-7.738, 9.508, 7.706], [-5.766, 2.708, 7.698], [-1.926, 2.716, 7.685], [1.891, 2.689, 7.727], [-0.006, 4.079, 7.717], [-3.871, 5.476, 9.541], [-7.693, 5.448, 9.564], [-5.782, 6.83, 9.6], [-1.955, 1.375, 9.62], [-1.929, 6.81, 9.649], [-9.646, 6.738, 9.638], [-7.726, 10.804, 9.67], [-0.012, 5.384, 9.691], [-3.997, 4.115, 11.431], [-7.721, 4.183, 11.525], [-5.87, 2.776, 11.586], [-7.62, 9.291, 11.557], [-2.065, 2.794, 11.575], [-5.654, 8.068, 11.615], [0.001, 3.856, 11.584], [-9.628, 7.846, 11.715], [1.997, 5.614, 12.302], [-2.011, 5.603, 12.703], [-5.806, 5.665, 13.308], [-9.526, 5.099, 13.626], [-3.96, 2.666, 14.141], [0.223, 5.027, 14.559], [-8.519, 8.643, 14.397], [-3.169, 8.086, 14.443], [-0.572, 2.242, 15.066], [-2.205, 5.777, 16.283], [-7.229, 10.459, 16.424], [-5.395, 8.008, 16.671], [-5.981, 4.244, 16.804], [1.416, 5.282, 17.171], [-3.262, 3.003, 17.264], [-9.004, 6.75, 17.594], [-0.896, 2.678, 18.998], [-6.504, 6.466, 19.118], [-7.35, 9.581, 19.584], [-3.738, 5.289, 19.544], [-0.542, 6.931, 19.836], [1.226, 4.332, 20.06], [-7.384, 3.719, 20.052]]}}], "notes_on_the_results": {"notes": ["the search could add or remove atoms at the chemical potentials given, as if from a reservoir, and the interface energy includes what that gained; had the two crystals been their only source, with pure elements left over, the same cells would give 0.40 J/m², or less if those elements reacted in turn"]}, "run_times": ["structure search with the learned potential PET-MAD (135 atoms): 575 s on 16 vCPUs (AMD EPYC).", "r²SCAN relaxation in our DFT code (135 atoms): 84 s on 16 vCPUs (AMD EPYC).", "r²SCAN single point in our DFT code (135 atoms): 156 s on 16 vCPUs (AMD EPYC)."]}